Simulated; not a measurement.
{"formula": "Na2MnGeSe4", "space_group": "I-4", "property": "orbital make-up of the electronic states", "method": {"name": "r²SCAN+rVV10, with Löwdin's projections of the states", "program": "our DFT code", "known_error": "In our tests on 61 crystals, our DFT code and VASP agreed within 0.05 eV on a centre and 1 point on a share nine times in ten, but another choice of orbitals often changes a share by 10 to 60% of itself, and typically moves a centre by 0.1 eV, or by 0.3 for an early metal's d and 0.7 for a metal's p."}, "notes": ["Our DFT code projects the states on free atoms' orbitals, made orthogonal by Löwdin's method, and our own script averages over energy, so counts and shares are approximate.", "A shell's centre is the mean energy of the middle 80% of its filled states, over all its element's atoms, and its marks are the means around their 10% and 90% points. Its count includes its share of the bonds, so a formally empty shell has one too.", "Energies are from the valence-band top, and states are counted down to −12 eV, or −17 for Ge 4s, Ge 4p and Se 4p. A shell may have gaps between its marks, so its centre is a mean and needn't be a level. Weight in a distant band can pull a mark far out, and the centre too.", "The shares of the highest filled and the lowest empty state are means over any states that are degenerate with them. Those within 0.3 eV can differ, since a flatter band nearby can outweigh that state.", "The rest of the states lies in shells that aren't named, such as most elements' outer s, or in no orbital, as between the atoms. Most metals' empty p shells aren't projected on, so their neighbours' counts and shares take in part of that weight.", "These states are calculated without spin–orbit coupling, which would split Se 4p.", "The remaining notes are on the crystal's structure and ground state.", "Without a U, the gap in r²SCAN+rVV10 of a compound with moments on an open d shell can be several times too narrow.", "r²SCAN+rVV10 can choose the wrong magnetic order, or give one to a crystal that really has none."], "values": {"filled_shells": {"Mn 3d": {"electrons_per_atom": 5.3, "centre_eV": -2.71, "lower_mark_eV": -3.9, "upper_mark_eV": -0.9}, "Ge 4s": {"electrons_per_atom": 1.3, "centre_eV": -9.71, "lower_mark_eV": -13.9, "upper_mark_eV": -7.2}, "Ge 4p": {"electrons_per_atom": 2.2, "centre_eV": null, "lower_mark_eV": null, "upper_mark_eV": -2.4}, "Se 4p": {"electrons_per_atom": 4.8, "centre_eV": -2.31, "lower_mark_eV": -4.7, "upper_mark_eV": -0.8}}, "shares_within_0.3_eV_of_the_valence_band_top_percent": {"Se 4p": 67, "Mn 3d": 25, "Ge 4p": 2, "Ge 4s": 1, "the rest": 6}, "shares_within_0.3_eV_of_the_conduction_band_bottom_percent": {"Se 4p": 36, "Mn 3d": 31, "Ge 4s": 21, "Ge 4p": 2, "the rest": 11}, "shares_of_the_highest_filled_state_percent": {"Se 4p": 72, "Mn 3d": 21, "Ge 4s": 2, "the rest": 4}, "shares_of_the_lowest_empty_state_percent": {"Se 4p": 39, "Mn 3d": 29, "Ge 4s": 21, "Ge 4p": 1, "the rest": 10}}, "structure": {"cell": {"a": 6.834, "c": 8.992}, "sites": [["Na", "2a", 0, 0, 0], ["Na", "2c", 0, 0.5, 0.25], ["Mn", "2b", 0, 0, 0.5], ["Ge", "2d", 0, 0.5, 0.75], ["Se", "8g", 0.1916, 0.2743, 0.6147]], "relaxed_in": "r²SCAN+rVV10", "starting_structure": "a calculated one from the Alexandria database"}, "ground_state": {"method": "r²SCAN+rVV10", "program": "our DFT code", "energy_above_hull_meV_per_atom": 28, "magnetic_order": "antiferromagnetic"}, "notes_on_the_results": {"notes": ["Part of Ge 4p lies far down, among the s bands, which pull its lower mark down to −12.7 eV, and can pull its centre too, which comes out at −5.77 eV, so neither is given as a value."]}, "run_times": {"this_property": ["Our DFT code, r²SCAN+rVV10 single point with density of states (16 atoms, 48 k-points, 448-point k-mesh for the density of states, spin-polarised): 2.9 min on 16 vCPUs (Intel Xeon)."]}}